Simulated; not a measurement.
{"formula": "La2O2S", "space_group": "P-3m1", "property": "lattice thermal conductivity", "of": {"temperature_K": 600}, "method": {"name": "the phonons' Boltzmann equation with three-phonon, four-phonon and isotope scattering, and wave-like tunnelling between branches, on forces from r²SCAN", "program": "The DFT code, phono3py 4.13 and FourPhonon 1.3, with our own scripts for the force constants", "known_error": "In our test of r²SCAN near 300 K on 44 crystals that are bonded in three dimensions, it lay typically 13% above single crystals' measured values and 50% above polycrystals', and one in ten was off by a factor of 2."}, "notes": ["The conductivity is a mean over directions, for the perfect lattice as it is at 0 K, whether or not that survives to this temperature.", "The force constants were fitted to the forces in 114 randomly displaced supercells, with Born charges found by perturbation theory with r²SCAN.", "The strongest bonds set the cubic forces' share, which says little of a loosely held atom.", "The carriers' medians are weighted by the heat that each mode carries, and that of the free path needn't be the product of the other two. These medians follow whichever modes still carry the heat, so more scattering can raise them.", "Branches are counted from the lowest at each wavevector.", "The phonons' mesh has 2,601 wavevectors, and a listed mode's share of the heat is that of all its equivalent wavevectors together. The modes nearest Γ also stand for the longer waves that the mesh misses, so their shares, and those of the lowest frequencies, depend on the mesh.", "Tunnelling between branches is in the conductivity, and is left out of the shares of the heat and of the medians.", "The grains' walls are taken to scatter every phonon. The values by axis within one grain have the bulk crystal's tunnelling.", "Wavevectors q are in the reciprocal axes of the conventional cell.", "The remaining notes are on the crystal's structure and ground state.", "The gap in r²SCAN is typically 20 to 30% too narrow, by our tests."], "values": {"conductivity_W_per_m_K": 5.0, "conductivity_by_axis_W_per_m_K": {"a": 5.5, "b": 5.5, "c": 4.1}, "isotopically_pure_conductivity_W_per_m_K": 5.0, "conductivity_in_100_nm_grains_W_per_m_K": 3.5, "conductivity_by_axis_within_one_100_nm_grain_W_per_m_K": {"a": 3.9, "b": 3.9, "c": 2.5}, "frequency_below_which_heat_is_carried_in_100_nm_grains_cm-1": {"50%": 76, "90%": 153}, "percent_of_heat_by_the_lowest_three_branches_in_100_nm_grains": 79, "lattice_thermal_diffusivity_mm2_per_s": 2.5, "isochoric_heat_capacity_MJ_per_m3_K": 2.02, "heat_carriers": {"median_free_path_nm": 33, "median_speed_km_per_s": 2.8, "median_lifetime_ps": 11, "percent_of_heat_capacity_that_carries_half_the_heat": 1.2}, "frequency_below_which_heat_is_carried_cm-1": {"50%": 60, "90%": 134}, "percent_of_heat_by_frequency_cm-1": {"0 to 20": 3, "20 to 40": 26, "40 to 60": 22, "60 to 80": 17, "80 to 100": 12, "100 to 120": 7, "120 to 140": 4, "140 to 160": 3, "160 to 180": 1, "180 to 200": 1, "over 200": 4}, "percent_of_heat_by_branch": {"1": 33, "2": 24, "3": 28, "4": 5, "5": 5, "6": 1, "7 to 15": 4}, "modes_that_carry_the_most_heat": [{"branch": 3, "at": "q = (1/17, 0, 0)", "equivalent_wavevectors": 6, "frequency_cm-1": 30, "speed_km_per_s": 5.4, "lifetime_ps": 53, "percent_of_heat": 5.6}, {"branch": 3, "at": "q = (1/17, 0, 1/9)", "equivalent_wavevectors": 6, "frequency_cm-1": 42, "speed_km_per_s": 5.3, "lifetime_ps": 31, "percent_of_heat": 2.7}, {"branch": 3, "at": "q = (0, 0, 1/9)", "equivalent_wavevectors": 2, "frequency_cm-1": 28, "speed_km_per_s": 5.3, "lifetime_ps": 72, "percent_of_heat": 2.5}, {"branch": 1, "at": "q = (0, 1/17, 1/9)", "equivalent_wavevectors": 6, "frequency_cm-1": 23, "speed_km_per_s": 2.9, "lifetime_ps": 91, "percent_of_heat": 2.4}, {"branch": 1, "at": "q = (1/17, 0, 1/9)", "equivalent_wavevectors": 6, "frequency_cm-1": 23, "speed_km_per_s": 3.0, "lifetime_ps": 77, "percent_of_heat": 2.1}, {"branch": 2, "at": "q = (0, 1/17, 1/9)", "equivalent_wavevectors": 6, "frequency_cm-1": 23, "speed_km_per_s": 2.9, "lifetime_ps": 73, "percent_of_heat": 2.0}, {"branch": 1, "at": "q = (1/17, 0, 0)", "equivalent_wavevectors": 6, "frequency_cm-1": 16, "speed_km_per_s": 2.8, "lifetime_ps": 60, "percent_of_heat": 1.7}, {"branch": 3, "at": "q = (0, 1/17, 1/9)", "equivalent_wavevectors": 6, "frequency_cm-1": 43, "speed_km_per_s": 5.3, "lifetime_ps": 18, "percent_of_heat": 1.6}], "heat_capacity_weighted_anharmonic_linewidth_percent_of_frequency": 3.9, "cubic_forces_at_classical_thermal_displacements_percent_of_harmonic": 20, "four_phonon_percent_of_heat_carrying_phonons_scattering": 8, "tunnelling_percent_of_conductivity": 4}, "structure": {"cell": {"a": 4.059, "c": 6.963}, "sites": [["La", "2d", "1/3", "2/3", 0.2807], ["O", "2d", "1/3", "2/3", 0.6277], ["S", "1a", 0, 0, 0]], "relaxed_in": "r²SCAN", "starting_structure": "a measured one from the Crystallography Open Database"}, "ground_state": {"method": "r²SCAN", "program": "dft", "energy_above_hull_meV_per_atom": 0, "magnetic_order": "none"}, "notes_on_the_results": {"notes": ["The conductivity would be 9% higher without four-phonon scattering, and 1% lower in the relaxation-time approximation.", "Our own correction for the longest sound waves, which phono3py's mesh samples poorly, gives 9% of the conductivity.", "Tunnelling isn't calculated again for the mean values without four-phonon scattering, with one isotope of each element and in grains, but is held at 0.19 W/(m K).", "By the fitted force constants, the lowest optical mode at Γ is 104 cm⁻¹, moving the atoms mostly perpendicular to c, with 99% of its kinetic energy on La; and the lowest mode of the waves that double the cell, at A, is 63 cm⁻¹, moving the atoms mostly perpendicular to c, with 92% of its kinetic energy on La.", "A separate calculation of its harmonic spectrum, by frozen waves, found no imaginary mode at its own wavevectors."]}, "run_times": {"this_property": ["Drawing of randomly displaced supercells: 1 s on 4 vCPUs (AMD EPYC).", "r²SCAN single point, 116 runs: from 7 s (20 atoms, 6 k-points) to 23 s (30 atoms, 12 k-points) on 4 vCPUs (AMD EPYC), summing to 24 min.", "r²SCAN single point, 2 runs (30 atoms, 18 k-points): 14 s each on 16 vCPUs (AMD EPYC).", "r²SCAN DFPT permittivity and Born charges with their ground state (5 atoms, 144 k-points, further k-points of its own for the field's response): 10 s on 4 vCPUs (AMD EPYC).", "phono3py and FourPhonon, phonon Boltzmann transport with three-phonon scattering and randomly sampled four-phonon processes, after a fit of force constants to given forces (5 atoms, 2,601 three-phonon q-points): 3.1 min on 16 vCPUs (Intel Xeon).", "Together these used 2.6 vCPU-hours."]}}